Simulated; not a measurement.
{"formula": "LaNiI", "space_group": "P-3m1", "property": "one free layer's structure and bands, and the energy to peel it off the crystal", "method": {"name": "r²SCAN+rVV10, with HSE06 for the gap that is marked so", "program": "dft", "known_error": "In our tests its exfoliation energies lay within the wide scatter of measurements for three crystals and 35% under the one measurement for a fourth, the gaps of 11 monolayers were on average a fifth narrower than tunnelling spectra give on a substrate (which itself narrows them), and the ionisation energies of three dichalcogenides were within 0.15 eV of the usual values on a substrate, so that with the narrow gaps their affinities came out 0.4 to 0.6 eV too large, while wide-gap BN's ionisation energy was 1.5 eV too small. Those tests were all without HSE06."}, "notes": ["Here k is in the reciprocal vectors of the layer's cell.", "The layer's other figures leave out spin–orbit coupling.", "The shortest contact between the crystal's layers is I–I.", "The layer was relaxed with about 14 Å of vacuum between its images, keeping its symmetry, and wasn't tested for distortions or unstable vibrations. Its cell is converged to about 0.3% by its stress, with any steps made between relaxations in fixed cells.", "The space group and the ground state are the bulk crystal's, as are the sizes of the errors in the later notes, though their warnings about the method hold for the layer too."], "caution": "Some of these results are doubtful; see the notes after them.", "structure": {"free_layer": {"layer_group_in_its_standard_setting": "p-3m1", "cell": {"a": 4.179, "b": 4.179, "gamma": 120.0}, "columns": ["element", "x", "y", "height_Å"], "atoms": [["La", 0.0, 0.0, -1.867], ["La", 0.0, 0.0, 1.867], ["Ni", 0.3333, 0.6667, -0.183], ["Ni", 0.6667, 0.3333, 0.183], ["I", 0.6667, 0.3333, -4.114], ["I", 0.3333, 0.6667, 4.114]], "relaxed_in": "r²SCAN+rVV10"}, "bulk_crystal": {"cell": {"a": 4.179, "c": 11.641}, "sites": [["La", "2c", 0, 0, 0.1604], ["Ni", "2d", "1/3", "2/3", 0.0159], ["I", "2d", "1/3", "2/3", 0.6468]], "relaxed_in": "r²SCAN+rVV10", "starting_structure": "a calculated one from the Alexandria database"}}, "values": {"exfoliation_energy_meV_per_Å2": 14.9, "exfoliation_energy_meV_per_atom": 38, "layer_band_gap_eV": 0.23, "layer_gap_is_direct": null, "layer_least_direct_gap_eV": 0.31, "layer_least_direct_gap_at": "a point 0.7 of the way from Γ to M", "layer_band_gap_hse06_eV": 0.4, "layer_band_gap_with_spin_orbit_eV": 0.24, "layer_ionisation_energy_eV": 4.7, "layer_electron_affinity_eV": 4.47, "layer_magnetic_order": "none", "layer_thickness_between_outermost_nuclei_Å": 8.23, "layer_strain_when_freed_percent": 0.0, "layer_spacing_in_the_crystal_Å": 11.64, "shortest_contact_between_layers_Å": 4.18}, "ground_state": {"method": "r²SCAN+rVV10", "program": "dft", "energy_above_hull_meV_per_atom": 31, "magnetic_order": "none"}, "notes_on_the_results": {"notes": ["The layer's gap comes out indirect, with its valence top at a point near k = (0.19, 0.17) and its conduction bottom at M, but by under 0.1 eV, too little for the method to settle.", "In HSE06, by the DFT code, at the same positions and without spin–orbit coupling, the layer's gap is 0.40 eV, direct or nearly so. The crystal's gap in HSE06 is 0.32 eV.", "In the DFT code's r²SCAN+rVV10, the layer's gap is 0.24 eV with spin–orbit coupling and 0.23 eV without. The gaps alone don't show whether it has inverted the bands.", "The remaining notes are on the crystal's structure and ground state.", "In r²SCAN+rVV10, a gap as narrow as this crystal's is often half the real one, or less."]}, "run_times": {"this_property": ["r²SCAN+rVV10 single point, 8 runs (6 atoms): from 9 s (36 k-points, cell with vacuum) to 29 s (256 k-points) on 4 vCPUs (Intel Xeon), summing to 2.2 min.", "r²SCAN+rVV10 single point (6 atoms, 256 k-points): 12 s on 16 vCPUs (Intel Xeon).", "r²SCAN+rVV10 relaxation in a fixed cell, 2 runs (6 atoms, 64 k-points, cell with vacuum): 12 s (4 steps) and 23 s (6 steps) on 4 vCPUs (Intel Xeon).", "r²SCAN+rVV10 single point with band energies, 2 runs (6 atoms, 64 k-points, bands at 72 k-points, cell with vacuum): 6 to 16 s each on 16 vCPUs (Intel Xeon).", "r²SCAN+rVV10 single point with band energies, 4 runs (6 atoms, 64 k-points, cell with vacuum): from 12 s (bands at 12 k-points) to 39 s (bands at 66 k-points) on 4 vCPUs (Intel Xeon), summing to 99 s.", "HSE06 single point with band energies, 7 runs (6 atoms): from 25 s (144 k-points, bands at 11 k-points) to 1.7 min (98 k-points, bands at 4 k-points, cell with vacuum) on 16 vCPUs, summing to 6.4 min.", "HSE06 single point, 2 runs (6 atoms): 12 s (144 k-points) and 45 s (98 k-points, cell with vacuum) on 16 vCPUs.", "r²SCAN+rVV10+SOC single point with band energies, 2 runs (6 atoms, 36 k-points, cell with vacuum): 10 s (bands at 12 k-points) and 22 s (with a search for the band edges over many further k-points) on 16 vCPUs (Intel Xeon).", "Together these used 2.6 vCPU-hours."]}}